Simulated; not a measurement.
{"formula": "CdF2", "space_group": "Fm-3m", "property": "the electronic and static permittivities, Born charges and optical vibrations at Γ", "method": {"name": "the dielectric response, starting from the crystal as relaxed in PBEsol", "program": "our DFT code", "run_in": "PBEsol", "as_run": ["Our DFT code calculated the response to a field and the vibrations at Γ by perturbation theory in PBEsol, for the relaxed crystal."], "by_quantity": ["birefringence: PBEsol, of the electrons alone, at long wavelengths; in size", "refractive index: PBEsol, of the electrons alone, at long wavelengths"], "in_general": "Perturbation theory gives the electronic permittivity and, except in most magnets, the Born charges. Where it can't take the ground state's functional, another stands in. Harmonic vibrations give the ions' part. Against measurements, r²SCAN's electronic permittivity was typically 5% off (HSE06's 2%), at worst 31% high or 66% low, and the top frequency 3%. Across 120 crystals, r²SCAN's static permittivity was typically 4% off below 20, and 21% above. Our DFT code gives the electrons' response and force constants. A repeat uses VASP. Our own scripts take slopes where runs give only forces or Berry phases, impose symmetry and sum rules, find the modes, and apply Gonze and Lee's formulas."}, "notes": ["Our DFT code calculated the response to a field and the vibrations at Γ by perturbation theory in PBEsol, for the relaxed crystal."], "structure": {"cell": {"a": 5.383}, "sites": [["Cd", "4a", 0, 0, 0], ["F", "8c", 0.25, 0.25, 0.25]], "relaxed_in": "PBEsol", "starting_structure": "a measured one from the Crystallography Open Database"}, "values": {"electronic_permittivity": 2.91, "static_permittivity": 8.7, "refractive_index": 1.707, "birefringence": 0, "lowest_optical_vibration_at_Γ_in_cm⁻¹": 215, "highest_vibration_at_Γ_without_the_longitudinal_shift_in_cm⁻¹": 301, "highest_vibration_at_Γ_with_the_longitudinal_shift_in_cm⁻¹": 373}, "notes_on_the_results": {"notes": ["Electronic permittivity ε∞, with the ions held: 2.91. Well below the gap and above the vibrations, the mean gives a refractive index of 1.707.", "Born charges in e, as means over directions: Cd +2.47, F −1.23.", "Static permittivity, with the ions free and the cell held: 8.75. The ions' part comes from the vibration at 215 cm⁻¹, whose kinetic energy is 75% F and 25% Cd.", "Optical vibrations at Γ, without the longitudinal shift, in cm⁻¹: 215* (×3), 301 (×3). Those marked * are infrared-active. The lowest one's kinetic energy is 75% F and 25% Cd, and the highest one's 100% F. With the field that a long polar wave brings, the highest frequency in any direction is 373 cm⁻¹, and that vibration's kinetic energy is 75% F and 25% Cd."]}, "run_times": {"this_calculation": ["Our DFT code, PBEsol DFPT Γ-point phonons, permittivity and Born charges with their ground state (3 atoms, 6×6×6 k-mesh, 6×6×6 k-mesh for the field's response in a reduced basis): 9 s on 4 vCPUs (Intel Xeon)."]}}